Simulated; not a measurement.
{"formula": "ZnCoIrO6", "space_group": "P-31c", "property": "orbital make-up of the electronic states", "method": {"name": "r²SCAN+U (U = 2.3 eV on Co), with Löwdin's projections of the states", "program": "our DFT code", "known_error": "In our tests on eleven compounds of Cr to Ni, VASP's U, which acts on other orbitals than our DFT code's, gave the d states 1 to 9 points more of the valence edge, in one made the lowest empty state another band's, and moved the d states' centre up by up to 0.4 eV and the anion's p down by up to 0.6 in the five where those were compared, while another choice of orbitals often changes a share by 10 to 60% of itself."}, "notes": ["Our DFT code projects the states on free atoms' orbitals, made orthogonal by Löwdin's method, and our own script averages over energy, so counts and shares are approximate.", "A shell's centre is the mean energy of the middle 80% of its filled states, over all its element's atoms, and its marks are the means around their 10% and 90% points. Its count includes its share of the bonds, so a formally empty shell has one too.", "What a shell has below the lowest energy that is counted, as in the 2s bands of N, O and F, is left out, so its count can be short.", "In our tests against measurement (in arXiv:1505.05245 and arXiv:2007.11150), r²SCAN put the d states of Zn and Cd 1.6 to 3.2 eV too high.", "Energies are from the Fermi level, and states are counted down to −12 eV, or −17 for Zn 3d. A shell may have gaps between its marks, so its centre is a mean and needn't be a level. Weight in a distant band can pull a mark far out, and the centre too.", "The U lowers the filled states of the shell that it acts on and raises the empty ones, so these figures depend on its size.", "Densities of states are of both spins, and are converged to about 5%, except beside narrow peaks and in dips. Those at the Fermi level are averaged over about 0.1 eV, so beside a steep edge they take in its tail.", "The rest of the states lies in shells that aren't named, such as most elements' outer s, or in no orbital, as between the atoms. Most metals' empty p shells aren't projected on, so their neighbours' counts and shares take in part of that weight.", "These states are calculated without spin–orbit coupling, which would split Ir 5d.", "The remaining notes are on the crystal's structure and ground state.", "The magnetic orders were compared without spin–orbit coupling, which is strong on Ir, and can change which is lowest.", "r²SCAN+U can choose the wrong magnetic order, or give one to a crystal that really has none."], "caution": "The crystal's structure or ground state is in some doubt; see the notes after the results.", "values": {"filled_shells": {"Zn 3d": {"electrons_per_atom": 9.9, "centre_eV": -4.97, "lower_mark_eV": -6.2, "upper_mark_eV": -3.2}, "Co 3d": {"electrons_per_atom": 7.1, "centre_eV": -2.65, "lower_mark_eV": -5.6, "upper_mark_eV": -0.7}, "Ir 5d": {"electrons_per_atom": 6.0, "centre_eV": -5.26, "lower_mark_eV": -7.5, "upper_mark_eV": -0.7}, "O 2p": {"electrons_per_atom": 4.8, "centre_eV": -3.7, "lower_mark_eV": -7.0, "upper_mark_eV": -0.9}}, "states_at_the_fermi_level_per_eV_per_atom": 0.4, "mean_states_per_eV_per_atom_in_ranges_from_the_fermi_level": {"−1.5 to 0 eV": 0.67, "−0.3 to 0 eV": 0.58, "0 to 0.3 eV": 0.34, "0 to 1.5 eV": 0.3}, "shares_at_the_fermi_level_percent": {"O 2p": 57, "Ir 5d": 29, "Co 3d": 10, "Zn 3d": 1, "the rest": 3}, "states_at_the_fermi_level_per_eV_per_atom_of_its_element": {"Zn 3d": 0.051, "Co 3d": 0.36, "Ir 5d": 1.02, "O 2p": 0.34}}, "structure": {"cell": {"a": 4.916, "c": 8.726}, "sites": [["Zn", "2b", 0, 0, 0], ["Co", "2c", "1/3", "2/3", 0.25], ["Ir", "2d", "2/3", "1/3", 0.25], ["O", "12i", 0.0038, 0.358, 0.132]], "relaxed_in": "r²SCAN+U (U = 2.3 eV on Co)", "starting_structure": "a calculated one from the Alexandria database"}, "ground_state": {"method": "r²SCAN+U", "program": "our DFT code", "energy_above_hull_meV_per_atom": 133, "magnetic_order": "antiferromagnetic"}, "notes_on_the_results": {"notes": ["Within 1.5 eV of the Fermi level the density of states, per eV and atom and averaged over about 0.1 eV, is highest (0.97) at −1.35 eV. Within 1.5 eV of the Fermi level it is lowest (0.000) at the upper end of that range.", "The remaining notes are on the crystal's structure and ground state.", "In its magnetic order, a distortion strains the crystal by up to 0.3% and shifts atoms by up to 0.02 Å, which is averaged out in the structure that is given.", "The crystal comes out as a metal with its U, which suits insulators: a U favours moments, and an order of charges or orbitals that would open a gap can be missed."]}, "run_times": {"this_property": ["Our DFT code, r²SCAN+U single point with density of states (36 atoms, 112 k-points, 896-point k-mesh for the density of states, spin-polarised): 4.0 min on 16 vCPUs (AMD EPYC)."]}}